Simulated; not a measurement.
{"formula": "Mn2AlB2", "space_group": "Cmmm", "property": "plasma frequency and Fermi velocity", "method": {"name": "r²SCAN", "program": "The DFT code and BoltzTraP2 26.3.1", "known_error": "In our tests on 28 metals, its plasma frequencies missed the measured ones by 13% in the median and were mostly too high, most of all in the magnets Fe and FeSn, at 1.7 and 2.6 times the measured."}, "notes": ["BoltzTraP2 interpolated the bands from 382 irreducible k-points. The sums over the Fermi surface are at 300 K, without spin–orbit coupling. The plasma frequency is Drude's, unscreened. All electrons are taken to have one mean free path λ, which isn't calculated. Correlations that make electrons heavier are left out.", "These are the figures of the magnetic order that is given, and can change much with that order.", "The remaining notes are on the crystal's structure and ground state.", "r²SCAN can give a metal moments that are too large, or that the real one lacks, and can choose the wrong order."], "values": {"plasma_frequency_eV": 3.74, "rms_fermi_velocity_1e5_m_per_s": 3.78, "resistivity_times_mean_free_path_1e-16_ohm_m2": 14.0, "lowest_plasma_frequency_eV": 3.48, "highest_plasma_frequency_eV": 3.95, "resistivity_times_mean_free_path_along_best_axis_1e-16_ohm_m2": 13.0, "resistivity_times_mean_free_path_along_worst_axis_1e-16_ohm_m2": 16.1}, "structure": {"cell": {"a": 2.965, "b": 11.079, "c": 2.921}, "sites": [["Mn", "4i", 0, 0.1442, 0], ["Al", "2c", 0.5, 0, 0.5], ["B", "4j", 0, 0.2924, 0.5]], "relaxed_in": "r²SCAN", "starting_structure": "a measured one from the Crystallography Open Database"}, "ground_state": {"method": "r²SCAN", "program": "dft", "energy_above_hull_meV_per_atom": 0, "magnetic_order": "antiferromagnetic"}, "notes_on_the_results": {"notes": ["The plasma frequency is 3.95 eV along a, 3.76 along b and 3.48 along c, with a root mean square of 3.74.", "The resistivity times λ is 13.0 × 10⁻¹⁶ Ω m² along a, 13.2 along b and 16.1 along c, with a harmonic mean of 14.0."]}, "run_times": {"this_property": ["r²SCAN single point with band energies, 3 runs (10 atoms, 1,120 k-points, spin-polarised): from 31 s (bands at 168 k-points) to 34 s (bands at 382 k-points) on 16 vCPUs (AMD EPYC), summing to 98 s.", "BoltzTraP2, band interpolation and Boltzmann transport, 2 runs (10 atoms, 10 bands): 5 s (168 irreducible k-points) and 6 s (382 irreducible k-points) on 4 vCPUs (AMD EPYC).", "Together these used 27 vCPU-minutes."]}}